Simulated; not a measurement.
{"formula": "CuAsOSe", "space_group": "P2_1", "property": "electric field gradients and quadrupole couplings", "method": {"name": "r²SCAN", "program": "dft", "known_error": "In our tests on 74 crystals, 83 quadrupole couplings of various elements lay typically 10% from the measured ones, and within 25% four times in five, though small ones can be far off."}, "notes": ["The gradients are for atoms at rest. Vzz is the tensor's principal value of largest size. A coupling is the size of eQVzz/h, for the isotope's tabulated quadrupole moment Q (Stone, IAEA, INDC(NDS)-0833, 2021). A site's number counts its element's sites in the structure's order.", "The remaining notes are on the crystal's structure and ground state.", "r²SCAN puts Cu's and Ag's filled d levels too high, so such a compound's gap is typically 0.6 to 1.1 eV too narrow, and can close."], "caution": "The crystal's structure or ground state is in some doubt; see the notes after the results.", "values": {"sites": {"Cu1": {"Vzz_1e21_V_per_m2": 2.81, "asymmetry": 0.78, "Vzz_axis": "at 76° to its shortest bond (to Se)", "isotope": "63Cu", "quadrupole_coupling_size_MHz": 15.0, "highest_NQR_line_MHz": 8.22}, "Cu2": {"Vzz_1e21_V_per_m2": 7.33, "asymmetry": 0.48, "Vzz_axis": "at 86° to its shortest bond (to Se)", "isotope": "63Cu", "quadrupole_coupling_size_MHz": 39.0, "highest_NQR_line_MHz": 20.3}, "As1": {"Vzz_1e21_V_per_m2": -27.1, "asymmetry": 0.19, "isotope": "75As", "quadrupole_coupling_size_MHz": 204, "highest_NQR_line_MHz": 103}, "As2": {"Vzz_1e21_V_per_m2": -17.5, "asymmetry": 0.49, "isotope": "75As", "quadrupole_coupling_size_MHz": 131, "highest_NQR_line_MHz": 68.3}, "O1": {"Vzz_1e21_V_per_m2": 11.2, "asymmetry": 0.75, "isotope": "17O", "quadrupole_coupling_size_MHz": 6.95, "highest_NQR_line_MHz": 1.92}, "O2": {"Vzz_1e21_V_per_m2": 12.3, "asymmetry": 0.42, "isotope": "17O", "quadrupole_coupling_size_MHz": 7.6, "highest_NQR_line_MHz": 2.21}, "Se1": {"Vzz_1e21_V_per_m2": 24.5, "asymmetry": 0.34}, "Se2": {"Vzz_1e21_V_per_m2": 29.5, "asymmetry": 0.18}}}, "structure": {"cell": {"a": 6.428, "b": 4.37, "c": 10.616, "beta": 89.7}, "sites": [["Cu", "2a", 0.028, 0, 0.0753], ["Cu", "2a", 0.3506, 0.764, 0.9642], ["As", "2a", 0.1614, 0.368, 0.4606], ["As", "2a", 0.3985, 0.1249, 0.707], ["O", "2a", 0.0958, 0.973, 0.4816], ["O", "2a", 0.3003, 0.4248, 0.6058], ["Se", "2a", 0.0804, 1.0129, 0.8377], ["Se", "2a", 0.4117, 0.9856, 0.1618]], "relaxed_in": "r²SCAN", "starting_structure": "a calculated one from the Open Quantum Materials Database"}, "ground_state": {"method": "r²SCAN", "program": "dft", "energy_above_hull_meV_per_atom": 83, "magnetic_order": "none"}, "notes_on_the_results": {"notes": ["By Löwdin's projections, Cu1's d orbitals hold 9.82 electrons, and dxy + dx²−y² − (dxz + dyz)/2 − dz² is 0.00, with z along the axis of Vzz; Cu2's d orbitals hold 9.81 electrons, and dxy + dx²−y² − (dxz + dyz)/2 − dz² is −0.04, with z along the axis of Vzz. These counts move charge from anions to cations, so they compare only between sites with like neighbours, and to about 0.03 electron. A positive imbalance makes Vzz more positive, but uneven p orbitals, which aren't counted, often outweigh it.", "The remaining notes are on the crystal's structure and ground state.", "The crystal's relaxation moved far from the starting structure."]}, "run_times": {"this_property": ["r²SCAN single point with electric field gradients (16 atoms, 126 k-points): 17 s on 16 vCPUs (AMD EPYC).", "r²SCAN single point (16 atoms, 126 k-points): 27 s on 16 vCPUs (AMD EPYC).", "Together these used 12 vCPU-minutes."]}}